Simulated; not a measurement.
{"material": "Pt(001) on MgTiO₃(0001) (ilmenite structure)", "family": "metal films on oxides and halides", "design": {"metal": "Pt(001)", "substrate": "MgTiO3(0001)"}, "interface": "Pt(001) on MgTiO₃(0001) (ilmenite structure)", "metal_structure": "fcc", "model": "A clean film on a clean face, at 0 K. It is strained to a common cell with at least six of its atoms to a layer, and never to a smaller one or a multiple of that, even where the two lattices match, so it usually meets the face at many different sites. The work of adhesion is the work to part them, or twice the metal's surface energy if that is less. The contact angle follows from it by the Young–Dupré equation.", "method": "r²SCAN+rVV10 with PAW at 450 eV, in the DFT code. The learned potential PET-MAD searched for the face's reconstruction and the film's placing, and DFT relaxed the lowest that it found, with the ceramic's lower half held and the film's outer layers rigid. There is no dipole correction. Each material's crystal and surface energy, and an insulator's band edges, were calculated once beforehand, and aren't among this design's timed runs.", "check_against_measurements": {"summary": "The work of adhesion was compared with published wetting, mostly read at second hand (Harding 1970, Ogino 1973, Li 1992, Gladkikh 2015, and others). Nearly all is of liquid drops, whose works were divided by 0.78, the median ratio of the liquids' measured tensions to the calculated surface energies. On 46 pairs, changes were 0.73 J/m² off, against 0.84 for predicting none, but changes of substrate alone were no better than predicting none, and Fe, Co and Ni on silica came out about 1 J/m² too low. So the least change is supported only for a change of metal. A single contact angle, fitted to all pairs, does better, at 0.60. Pairs that reacted in the laboratory were left out, though some are allowed here, such as Ti on MgO. The angle was not scored, and the height and the barrier are unchecked. Three pairs that were found later, on Y₂O₃ and BaTiO₃, were missed by 0.4 to 0.6 J/m², and leave those figures nearly as they are. Only 16 of the listed crystals were compared, so the rest are unchecked, as are films of Sb, Bi and compounds.", "properties": {"work of adhesion": {"bar": "missed, with an error in a change of 0.73 J/m² where at most 0.45 was allowed, and 73% of signs right where 80% were needed", "least_change_taken_as_resolved": "0.8 J/m²"}}, "failed": {"a work of adhesion's change between two substrates": "an error in a change of 0.68 J/m², against a bar of 0.45 and 0.60 for predicting no change"}}, "warnings": ["There is no Hubbard U, and no spin unless the metal is a magnet, so electrons that pass to the oxide's cations are poorly described."], "work_of_adhesion_J_per_m2": 1.05, "work_to_part_J_per_m2": 1.05, "work_to_part_before_sides_relax_J_per_m2": 1.52, "work_to_part_by_PET_MAD_J_per_m2": 0.53, "given_back_as_sides_relax_J_per_m2": {"film": 0.16, "ceramic": 0.31}, "contact_angle_degrees": 126, "metal_surface_energy_J_per_m2": 2.5, "ceramic_surface_energy_mean_of_both_faces_J_per_m2": 1.4, "first_layer_above_highest_ceramic_atom_angstrom": 2.13, "first_layer_to_nearest_ceramic_atom": {"Pt–Mg": {"least_angstrom": 2.56, "mean_angstrom": 2.94, "film_atoms": 15, "film_atoms_near_the_least": 9, "near_means_within_angstrom": 0.35}, "Pt–O": {"least_angstrom": 2.1, "mean_angstrom": 2.98, "film_atoms": 15, "film_atoms_near_the_least": 3, "near_means_within_angstrom": 0.35}, "Pt–Ti": {"least_angstrom": 3.53, "mean_angstrom": 4.05, "film_atoms": 15, "film_atoms_near_the_least": 5, "near_means_within_angstrom": 0.35}}, "in_the_top_angstrom_of_a_cell_of_the_bare_face": "1 Mg and 3 O", "area_angstrom2": 110.1, "film_principal_strains": [-0.0049, -0.0425], "angle_as_laid_between_film_shortest_in_plane_bond_and_face_shortest_repeat_degrees": 12.2, "k_mesh": [3, 2, 1], "electron_barrier_with_HSE06_edges_eV": 2.86, "ceramic_HSE06_gap_on_its_mesh_eV": 5.34, "barrier_range_over_the_middle_atoms_eV": 0.49, "barrier_definition": "The bulk's HSE06 conduction edge, lined up on the electrostatic potential at the slab's middle atoms, less the slab's r²SCAN+rVV10 Fermi level. The range is the span of those atoms' line-ups. That span is between single sites of a thin, relaxed slab, and isn't the mean's error. In 173 test designs the innermost atoms alone moved the mean by at most about 0.25 eV.", "bulk_HSE06_and_r2SCAN_edges_seconds_on_16_CPUs": 20, "crystals": ["MgTiO₃ is indexed in R-3, with a = 5.043 Å, c = 13.833 Å, as DFT relaxed it. It started from the Crystallography Open Database's entry 9003758, which PET-MAD relaxed first."], "structure_relaxed_by_PET_MAD": {"cell_angstrom": [[7.565, 4.368, 0.0], [-10.087, 8.735, 0.0], [0.0, 0.0, 27.128]], "elements": ["Mg", "Mg", "Mg", "Mg", "Mg", "O", "O", "O", "O", "O", "O", "O", "O", "O", "O", "O", "O", "O", "O", "O", "Ti", "Ti", "Ti", "Ti", "Ti", "Ti", "Ti", "Ti", "Ti", "Ti", "O", "O", "O", "O", "O", "O", "O", "O", "O", "O", "O", "O", "O", "O", "O", "Mg", "Mg", "Mg", "Mg", "Mg", "Mg", "Mg", "Mg", "Mg", "Mg", "O", "O", "O", "O", "O", "O", "O", "O", "O", "O", "O", "O", "O", "O", "O", "Ti", "Ti", "Ti", "Ti", "Ti", "Ti", "Ti", "Ti", "Ti", "Ti", "O", "O", "O", "O", "O", "O", "O", "O", "O", "O", "O", "O", "O", "O", "O", "Mg", "Mg", "Mg", "Mg", "Mg", "Pt", "Pt", "Pt", "Pt", "Pt", "Pt", "Pt", "Pt", "Pt", "Pt", "Pt", "Pt", "Pt", "Pt", "Pt", "Pt", "Pt", "Pt", "Pt", "Pt", "Pt", "Pt", "Pt", "Pt", "Pt", "Pt", "Pt", "Pt", "Pt", "Pt", "Pt", "Pt", "Pt", "Pt", "Pt", "Pt", "Pt", "Pt", "Pt", "Pt", "Pt", "Pt", "Pt", "Pt", "Pt", "Pt", "Pt", "Pt", "Pt", "Pt", "Pt", "Pt", "Pt", "Pt", "Pt", "Pt", "Pt", "Pt", "Pt", "Pt"], "positions_angstrom": [[-2.524, 10.188, 5.5], [-0.003, 5.821, 5.5], [-5.046, 5.821, 5.5], [-7.568, 10.188, 5.5], [5.041, 5.821, 5.5], [-1.552, 11.778, 5.79], [0.969, 7.41, 5.79], [-4.074, 7.41, 5.79], [3.491, 3.042, 5.79], [-1.552, 3.042, 5.79], [0.657, 10.236, 5.789], [3.179, 5.868, 5.789], [-1.865, 5.868, 5.789], [-4.386, 10.236, 5.789], [0.657, 1.501, 5.789], [-6.676, 8.552, 5.789], [-4.155, 4.185, 5.789], [-1.633, 8.552, 5.789], [5.932, 4.185, 5.789], [0.888, 4.185, 5.789], [-5.045, 8.733, 6.62], [-2.524, 4.366, 6.62], [-0.002, 8.733, 6.62], [-2.524, 13.101, 6.62], [2.52, 4.366, 6.62], [-7.566, 7.278, 7.114], [2.52, 7.278, 7.114], [-2.523, 7.278, 7.114], [-5.045, 11.646, 7.114], [-0.002, 2.91, 7.114], [-8.52, 8.661, 7.987], [1.566, 8.661, 7.987], [-3.477, 8.661, 7.987], [4.088, 4.294, 7.987], [-0.956, 4.294, 7.987], [-0.721, 10.128, 7.987], [1.8, 5.76, 7.987], [-3.243, 5.76, 7.987], [-5.765, 10.128, 7.987], [-0.721, 1.392, 7.987], [-5.892, 7.413, 7.987], [-3.37, 3.046, 7.987], [-0.848, 7.413, 7.987], [-3.37, 11.781, 7.987], [1.673, 3.046, 7.987], [-2.522, 10.191, 8.915], [-0.0, 5.824, 8.915], [-5.043, 5.824, 8.915], [2.522, 1.456, 8.915], [5.043, 5.824, 8.915], [-5.057, 8.74, 9.528], [-2.524, 4.371, 9.497], [-0.016, 8.718, 9.484], [0.017, 0.001, 9.513], [2.524, 4.364, 9.52], [-4.11, 10.285, 10.43], [-1.56, 5.927, 10.374], [-6.626, 5.908, 10.382], [0.994, 1.495, 10.492], [3.498, 5.916, 10.391], [-1.837, 8.816, 10.385], [0.697, 4.421, 10.387], [-4.352, 4.441, 10.375], [-6.843, 8.8, 10.583], [5.75, 4.424, 10.375], [-1.657, 11.519, 10.439], [0.851, 7.123, 10.37], [-4.209, 7.126, 10.408], [3.377, 2.723, 10.489], [-1.654, 2.753, 10.379], [-7.541, 7.176, 11.32], [2.508, 7.277, 11.265], [-2.518, 7.285, 11.267], [-5.008, 11.731, 11.3], [-0.029, 2.953, 11.319], [-2.548, 10.183, 11.778], [-0.009, 5.844, 11.754], [-4.989, 5.783, 11.775], [-7.645, 10.228, 11.838], [5.039, 5.888, 11.779], [-6.024, 7.08, 12.636], [4.099, 7.22, 12.574], [-0.966, 7.189, 12.561], [-3.503, 11.544, 12.59], [1.57, 2.879, 12.607], [-8.253, 8.774, 12.993], [1.838, 8.667, 12.56], [-3.241, 8.684, 12.573], [4.361, 4.356, 12.571], [-0.712, 4.332, 12.564], [-0.889, 10.331, 12.594], [1.635, 6.006, 12.562], [-3.373, 5.966, 12.587], [-5.991, 10.398, 12.917], [-0.87, 1.617, 12.584], [-5.079, 8.663, 13.143], [-2.508, 4.393, 13.302], [0.025, 8.719, 13.196], [-2.648, 13.093, 13.341], [2.543, 4.456, 13.232], [-0.384, 9.112, 15.745], [-2.235, 7.079, 15.64], [3.477, 9.382, 15.653], [-2.296, 10.936, 15.631], [-4.222, 8.892, 15.657], [1.449, 11.164, 15.53], [-4.368, 12.614, 15.628], [-6.106, 10.776, 14.943], [-0.357, 13.132, 15.088], [-6.452, 14.304, 15.656], [-8.296, 12.227, 15.625], [-2.563, 14.613, 15.654], [1.616, 7.335, 15.63], [-10.317, 14.012, 15.63], [-4.598, 16.331, 15.713], [1.541, 9.254, 17.632], [-0.303, 7.166, 17.634], [-2.174, 5.159, 17.633], [-0.432, 11.068, 17.603], [-2.317, 8.967, 17.654], [-4.208, 6.936, 17.61], [-2.468, 12.73, 17.624], [-4.342, 10.693, 17.624], [-6.211, 8.699, 17.474], [-4.534, 14.42, 17.664], [-6.385, 12.309, 17.53], [-8.206, 10.327, 17.572], [-6.549, 16.205, 17.639], [-8.362, 14.142, 17.62], [-10.214, 12.126, 17.653], [-0.402, 9.068, 19.665], [-2.251, 7.03, 19.665], [3.464, 9.359, 19.665], [-2.42, 10.815, 19.665], [-4.269, 8.777, 19.665], [1.447, 11.106, 19.665], [-4.437, 12.562, 19.665], [-6.286, 10.524, 19.665], [-0.57, 12.853, 19.665], [-6.454, 14.309, 19.665], [-8.303, 12.271, 19.665], [-2.588, 14.6, 19.665], [1.615, 7.321, 19.665], [-10.321, 14.018, 19.665], [-4.605, 16.347, 19.665], [1.531, 9.214, 21.628], [-0.318, 7.175, 21.628], [-2.167, 5.137, 21.628], [-0.486, 10.961, 21.628], [-2.335, 8.922, 21.628], [-4.185, 6.884, 21.628], [-2.504, 12.708, 21.628], [-4.353, 10.67, 21.628], [-6.202, 8.631, 21.628], [-4.521, 14.455, 21.628], [-6.37, 12.416, 21.628], [-8.219, 10.378, 21.628], [-6.538, 16.202, 21.628], [-8.387, 14.164, 21.628], [-10.236, 12.125, 21.628]]}, "structure_relaxed_by_DFT": {"cell_angstrom": [[7.565, 4.368, 0.0], [-10.087, 8.735, 0.0], [0.0, 0.0, 27.128]], "elements": ["Mg", "Mg", "Mg", "Mg", "Mg", "O", "O", "O", "O", "O", "O", "O", "O", "O", "O", "O", "O", "O", "O", "O", "Ti", "Ti", "Ti", "Ti", "Ti", "Ti", "Ti", "Ti", "Ti", "Ti", "O", "O", "O", "O", "O", "O", "O", "O", "O", "O", "O", "O", "O", "O", "O", "Mg", "Mg", "Mg", "Mg", "Mg", "Mg", "Mg", "Mg", "Mg", "Mg", "O", "O", "O", "O", "O", "O", "O", "O", "O", "O", "O", "O", "O", "O", "O", "Ti", "Ti", "Ti", "Ti", "Ti", "Ti", "Ti", "Ti", "Ti", "Ti", "O", "O", "O", "O", "O", "O", "O", "O", "O", "O", "O", "O", "O", "O", "O", "Mg", "Mg", "Mg", "Mg", "Mg", "Pt", "Pt", "Pt", "Pt", "Pt", "Pt", "Pt", "Pt", "Pt", "Pt", "Pt", "Pt", "Pt", "Pt", "Pt", "Pt", "Pt", "Pt", "Pt", "Pt", "Pt", "Pt", "Pt", "Pt", "Pt", "Pt", "Pt", "Pt", "Pt", "Pt", "Pt", "Pt", "Pt", "Pt", "Pt", "Pt", "Pt", "Pt", "Pt", "Pt", "Pt", "Pt", "Pt", "Pt", "Pt", "Pt", "Pt", "Pt", "Pt", "Pt", "Pt", "Pt", "Pt", "Pt", "Pt", "Pt", "Pt", "Pt", "Pt", "Pt"], "positions_angstrom": [[-2.524, 10.188, 5.5], [-0.003, 5.821, 5.5], [-5.046, 5.821, 5.5], [-7.568, 10.188, 5.5], [5.041, 5.821, 5.5], [-1.552, 11.778, 5.79], [0.969, 7.41, 5.79], [-4.074, 7.41, 5.79], [3.491, 3.042, 5.79], [-1.552, 3.042, 5.79], [0.657, 10.236, 5.789], [3.179, 5.868, 5.789], [-1.865, 5.868, 5.789], [-4.386, 10.236, 5.789], [0.657, 1.501, 5.789], [-6.676, 8.552, 5.789], [-4.155, 4.185, 5.789], [-1.633, 8.552, 5.789], [5.932, 4.185, 5.789], [0.888, 4.185, 5.789], [-5.045, 8.733, 6.62], [-2.524, 4.366, 6.62], [-0.002, 8.733, 6.62], [-2.524, 13.101, 6.62], [2.52, 4.366, 6.62], [-7.566, 7.278, 7.114], [2.52, 7.278, 7.114], [-2.523, 7.278, 7.114], [-5.045, 11.646, 7.114], [-0.002, 2.91, 7.114], [-8.52, 8.661, 7.987], [1.566, 8.661, 7.987], [-3.477, 8.661, 7.987], [4.088, 4.294, 7.987], [-0.956, 4.294, 7.987], [-0.721, 10.128, 7.987], [1.8, 5.76, 7.987], [-3.243, 5.76, 7.987], [-5.765, 10.128, 7.987], [-0.721, 1.392, 7.987], [-5.892, 7.413, 7.987], [-3.37, 3.046, 7.987], [-0.848, 7.413, 7.987], [-3.37, 11.781, 7.987], [1.673, 3.046, 7.987], [-2.522, 10.191, 8.915], [0.0, 5.824, 8.915], [-5.043, 5.824, 8.915], [2.522, 1.456, 8.915], [5.043, 5.824, 8.915], [-5.042, 8.727, 9.49], [-2.522, 4.357, 9.467], [-0.012, 8.73, 9.474], [0.009, 0.003, 9.475], [2.531, 4.347, 9.481], [-4.104, 10.256, 10.434], [-1.571, 5.914, 10.358], [-6.631, 5.917, 10.465], [1.024, 1.461, 10.463], [3.496, 5.896, 10.366], [-1.836, 8.802, 10.392], [0.704, 4.415, 10.363], [-4.354, 4.439, 10.378], [-6.699, 8.751, 10.74], [5.752, 4.41, 10.355], [-1.636, 11.53, 10.434], [0.842, 7.123, 10.366], [-4.251, 7.139, 10.468], [3.378, 2.698, 10.457], [-1.644, 2.742, 10.356], [-7.617, 7.179, 11.378], [2.513, 7.237, 11.247], [-2.511, 7.256, 11.267], [-5.024, 11.725, 11.282], [-0.01, 2.936, 11.285], [-2.577, 10.148, 11.775], [-0.002, 5.82, 11.73], [-4.981, 5.721, 11.775], [-7.644, 10.212, 11.84], [5.06, 5.872, 11.745], [-6.012, 6.97, 12.901], [4.099, 7.193, 12.525], [-0.984, 7.148, 12.55], [-3.509, 11.529, 12.555], [1.566, 2.874, 12.566], [-8.261, 8.703, 12.895], [1.843, 8.62, 12.551], [-3.242, 8.661, 12.585], [4.378, 4.347, 12.534], [-0.698, 4.308, 12.52], [-0.914, 10.312, 12.595], [1.641, 5.983, 12.531], [-3.362, 5.929, 12.557], [-6.017, 10.44, 12.893], [-0.85, 1.605, 12.538], [-5.145, 8.704, 12.825], [-2.491, 4.349, 13.229], [0.011, 8.686, 13.125], [-2.643, 13.08, 13.277], [2.565, 4.432, 13.176], [-0.356, 9.159, 15.613], [-2.163, 7.117, 15.429], [3.534, 9.448, 15.511], [-2.345, 10.906, 15.474], [-4.187, 8.854, 15.451], [1.509, 11.151, 15.006], [-4.354, 12.666, 15.498], [-6.096, 10.714, 14.976], [-0.434, 13.031, 15.082], [-6.414, 14.374, 15.517], [-8.246, 12.302, 15.548], [-2.538, 14.677, 15.531], [1.659, 7.396, 15.441], [-10.266, 14.058, 15.473], [-4.56, 16.398, 15.596], [1.586, 9.352, 17.422], [-0.256, 7.238, 17.472], [-2.126, 5.238, 17.472], [-0.384, 11.124, 17.394], [-2.294, 9.0, 17.484], [-4.178, 6.984, 17.421], [-2.43, 12.766, 17.455], [-4.345, 10.705, 17.424], [-6.172, 8.69, 17.242], [-4.489, 14.491, 17.503], [-6.331, 12.405, 17.417], [-8.128, 10.373, 17.405], [-6.522, 16.283, 17.481], [-8.33, 14.227, 17.465], [-10.171, 12.189, 17.501], [-0.361, 9.133, 19.457], [-2.21, 7.095, 19.457], [3.506, 9.424, 19.457], [-2.378, 10.88, 19.457], [-4.227, 8.842, 19.457], [1.489, 11.171, 19.457], [-4.395, 12.627, 19.457], [-6.244, 10.589, 19.457], [-0.529, 12.918, 19.457], [-6.412, 14.374, 19.457], [-8.262, 12.336, 19.457], [-2.546, 14.666, 19.457], [1.657, 7.386, 19.457], [-10.279, 14.083, 19.457], [-4.563, 16.412, 19.457], [1.573, 9.279, 21.42], [-0.276, 7.24, 21.42], [-2.126, 5.202, 21.42], [-0.445, 11.026, 21.42], [-2.294, 8.988, 21.42], [-4.143, 6.949, 21.42], [-2.462, 12.773, 21.42], [-4.311, 10.735, 21.42], [-6.16, 8.696, 21.42], [-4.479, 14.52, 21.42], [-6.328, 12.482, 21.42], [-8.178, 10.443, 21.42], [-6.496, 16.267, 21.42], [-8.346, 14.229, 21.42], [-10.195, 12.19, 21.42]]}, "notes_on_the_results": {"warnings": ["The ceramic's top, from which the height is taken, is at its highest Mg, and 0.38 Å above the bare face's. Of the atoms in its outer 1 Å, 4 of 5 Mg have risen by 0.23 to 0.38 Å and 3 of 15 O have risen by 0.28 to 0.29 Å. The rest have kept their heights within 0.1 Å."]}, "run_times": ["search of a film's placings with PET-MAD (160 atoms): 100 s on 16 vCPUs (AMD EPYC).", "r²SCAN+rVV10 relaxation of a slab, 5 runs (60 to 160 atoms): 46 to 1,760 s each on 16 vCPUs (AMD EPYC).", "r²SCAN+rVV10 levels of a slab (160 atoms): 402 s on 16 vCPUs (Intel Xeon)."]}